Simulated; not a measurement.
{"formula": "MgHf2Pd2", "space_group": "P4/mbm", "property": "electric field gradients and quadrupole couplings", "method": {"name": "r²SCAN", "program": "our DFT code", "known_error": "In our tests on 74 crystals, 83 quadrupole couplings of various elements lay typically 10% from the measured ones, and within 25% four times in five, though small ones can be far off."}, "notes": ["The gradients are for atoms at rest. Vzz is the tensor's principal value of largest size. A coupling is the size of eQVzz/h, for the isotope's tabulated quadrupole moment Q (Stone, IAEA, INDC(NDS)-0833, 2021).", "Spin–orbit coupling is left out, which can move the gradients at and beside Hf. In our tests it moved some heavy elements' by next to nothing, and Bi's in Bi₂Se₃ by over half.", "The gradient at Pd is what is left of large parts that cancel. In our repeats of gradients over 0.3 × 10²¹ V/m² that passed our other checks, our DFT code's and VASP's sizes differed by over a quarter at 3 of 36 sites of Pd and 12 of 55 of Pt."], "caution": "Some of these results are doubtful; see the notes after them.", "structure": {"cell": {"a": 7.593, "c": 3.284}, "sites": [["Mg", "2a", 0, 0, 0], ["Hf", "4h", 0.1657, 0.6657, 0.5], ["Pd", "4g", 0.3694, 0.8694, 0]], "relaxed_in": "r²SCAN", "starting_structure": "a calculated one from the Alexandria database"}, "values": {"sites": {"Mg": {"Vzz_1e21_V_per_m2": 1.23, "asymmetry": 0.0, "Vzz_axis": "along c (towards a neighbouring Mg)", "isotope": "25Mg", "quadrupole_coupling_size_MHz": 5.94, "highest_NQR_line_MHz": 1.78}, "Hf": {"Vzz_1e21_V_per_m2": -14.7, "asymmetry": 0.76, "isotope": "177Hf", "quadrupole_coupling_size_MHz": 1199, "highest_NQR_line_MHz": 241}, "Pd": {"Vzz_1e21_V_per_m2": 9.63, "asymmetry": 0.38, "isotope": "105Pd", "quadrupole_coupling_size_MHz": 154, "highest_NQR_line_MHz": 44.9}}}, "ground_state": {"method": "r²SCAN", "program": "our DFT code", "energy_above_hull_meV_per_atom": 36, "magnetic_order": "none"}, "notes_on_the_results": {"notes": ["At Hf and Pd, a coarser mesh of k-points may change the gradient by up to a quarter, or by 0.04 × 10²¹ V/m² where it is small."]}, "run_times": {"this_property": ["Our DFT code, r²SCAN single point with electric field gradients (10 atoms, 2,106 k-points): 35 s on 16 vCPUs (Intel Xeon).", "Our DFT code, r²SCAN single point with electric field gradients (10 atoms, 980 k-points): 73 s on 4 vCPUs (Intel Xeon).", "Together these used 14 vCPU-minutes."]}}